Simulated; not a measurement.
{"series": "Crystals of M(hmds)(C7H13N)H2 (hmds is C[Si](C)(C)[N-][Si](C)(C)C; C7H13N is C1CN2CCC1CC2)", "what_changes": "the metal M, or the crystal's form", "about": "These values are gathered from the members' own records, and the series may have further members that aren't given here. A pair of members is compared in the methods that have both. The methods disagree on it if two put it in opposite orders, each by more than any stated margin, and it's otherwise too close to tell if one is within that margin. Signs are counted likewise. A percentage is null where the mean size is within the margin. Agreement between methods doesn't show that they're right.", "quantities": [{"quantity": "the static energy of sublimation, in kJ/mol", "methods_and_checks": ["Plane-wave PAW DFT in VASP 6.6.1, at 520 eV, without spin–orbit coupling. rev-vdW-DF2 relaxed the crystal, with its cell and in its starting symmetry unless a mode at Γ proved clearly unstable, and the free molecule. r²SCAN-D4, r²SCAN+rVV10 and, in all but the dearest crystals, PBE0-D4 are single points on those structures. The compound is taken to stay this crystal and to evaporate whole: melting, other crystal forms, the loss of a ligand and decomposition weren't calculated, so a value doesn't show that it can be sublimed. In a check against measurements, rev-vdW-DF2 met our marks for enthalpies and temperatures, but missed our mark for changes between like compounds. They're mostly halides, carbonyls, cyclopentadienyls and β-diketonates, with no amide or alkoxide. Some vibrations, single points and gases' shapes were redone after its first scores. On 69 measured crystals the enthalpy's mean error was 13% in rev-vdW-DF2, 13% in r²SCAN-D4, 19% in r²SCAN+rVV10 and 11% in PBE0-D4, with biases of +8%, +3%, +17% and +3%. Part of that is the measurements', as two of one compound differ by 13% on average, in the 39 that have several. In rev-vdW-DF2 the change between 92 like pairs was off by 14 kJ/mol (81% of its mean size), with the right sign in 40 of the 53 changes of 10 kJ/mol or more. On 29, the kelvins at which a measured pressure is reached were off by 8%, 12%, 8% and 12%, in that order of methods, and the pressures by a mean 1.0, 1.6, 1.0 and 1.7 powers of ten. For the 16 metal-organics, hypothetical packings included, log10 of the calculated pressure over the measured one averaged +1.2, +1.9, +0.1 and +2.4, and 9 M(acac)3's entropies of sublimation were 12 to 20% too high, which r²SCAN+rVV10's high enthalpies offset. Hypothetical packings were off by 24% in 25 enthalpies and 15% in 6 temperatures, in rev-vdW-DF2. The worst temperature, ZrBr4's, was off by -44%."], "members": [{"member": "Al(hmds)(C7H13N)H2 in P2_1/c, hypothetical, packed as its analogue in COD 4320869", "rev-vdW-DF2": 132.6, "r²SCAN-D4": 117.6, "r²SCAN+rVV10": 132.0, "PBE0-D4": 113.9}, {"member": "Ga(hmds)(C7H13N)H2 in P2_1/c, COD 4320869", "rev-vdW-DF2": 128.2, "r²SCAN-D4": 116.7, "r²SCAN+rVV10": 129.5, "PBE0-D4": 115.2}], "agreement": {"margin": 2.0, "all methods": {"on_each_member's_sign": {"agree": 2, "disagree": 0}, "on_each_pair's_order": {"agree": 0, "disagree": 0, "too_close_to_tell": 1}}, "r²SCAN-D4 against rev-vdW-DF2": {"on_each_member's_sign": {"agree": 2, "disagree": 0}, "on_each_pair's_order": {"agree": 0, "disagree": 0, "too_close_to_tell": 1}, "mean_difference": -13.2, "mean_absolute_difference_as_percent_of_the_mean_size": 10.2, "mean_absolute_difference_in_changes_between_members_as_percent_of_their_mean_size": 79.5}, "r²SCAN+rVV10 against rev-vdW-DF2": {"on_each_member's_sign": {"agree": 2, "disagree": 0}, "on_each_pair's_order": {"agree": 1, "disagree": 0}, "mean_difference": 0.35, "mean_absolute_difference_as_percent_of_the_mean_size": 0.7, "mean_absolute_difference_in_changes_between_members_as_percent_of_their_mean_size": 43.2}, "PBE0-D4 against rev-vdW-DF2": {"on_each_member's_sign": {"agree": 2, "disagree": 0}, "on_each_pair's_order": {"agree": 0, "disagree": 0, "too_close_to_tell": 1}, "mean_difference": -15.8, "mean_absolute_difference_as_percent_of_the_mean_size": 12.2, "mean_absolute_difference_in_changes_between_members_as_percent_of_their_mean_size": 129.5}}}]}